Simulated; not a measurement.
{"formula": "V2RhPd8", "space_group": "C2/m", "property": "plasma frequency and Fermi velocity", "method": {"name": "r²SCAN", "program": "The DFT code and BoltzTraP2 26.3.1", "known_error": "In our tests on 28 metals, its plasma frequencies missed the measured ones by 13% in the median and were mostly too high, most of all in the magnets Fe and FeSn, at 1.7 and 2.6 times the measured."}, "notes": ["BoltzTraP2 interpolated the bands from 7676 irreducible k-points. The sums over the Fermi surface are at 300 K, without spin–orbit coupling. The plasma frequency is Drude's, unscreened. All electrons are taken to have one mean free path λ, which isn't calculated. Correlations that make electrons heavier are left out.", "These are the figures of the magnetic order that is given, and can change much with that order.", "The remaining notes are on the crystal's structure and ground state.", "r²SCAN can give a metal moments that are too large, or that the real one lacks, and can choose the wrong order."], "values": {"plasma_frequency_eV": 3.01, "rms_fermi_velocity_1e5_m_per_s": 2.59, "resistivity_times_mean_free_path_1e-16_ohm_m2": 16.7, "lowest_plasma_frequency_eV": 2.69, "highest_plasma_frequency_eV": 3.17, "resistivity_times_mean_free_path_along_best_axis_1e-16_ohm_m2": 14.7, "resistivity_times_mean_free_path_along_worst_axis_1e-16_ohm_m2": 19.9, "spin_polarisation_of_current_percent": -16}, "structure": {"cell": {"a": 13.866, "b": 3.903, "c": 6.168, "beta": 106.42}, "sites": [["V", "4i", 0.2759, 0, 0.3558], ["Rh", "2a", 0, 0, 0], ["Pd", "4i", 0.0977, 0, 0.4555], ["Pd", "4i", 0.1812, 0, 0.9134], ["Pd", "4i", 0.357, 0, 0.8008], ["Pd", "4i", 0.4531, 0, 0.2699]], "relaxed_in": "r²SCAN", "starting_structure": "a calculated one from the Alexandria database"}, "ground_state": {"method": "r²SCAN", "program": "dft", "energy_above_hull_meV_per_atom": 81, "magnetic_order": "ferrimagnetic"}, "notes_on_the_results": {"notes": ["The plasma frequency is 3.17 eV along b, 3.14 at 19° from the normal to the ab plane and 2.69 at 19° from a, with a root mean square of 3.01.", "The resistivity times λ is 14.7 × 10⁻¹⁶ Ω m² along b, 16.2 at 21° from the normal to the ab plane and 19.9 along [10−1], with a harmonic mean of 16.7.", "The mean plasma frequency is 1.95 eV for the majority spin and 2.29 eV for the minority spin, which add in squares. In these sums the two spins have 0.52 and 0.23 states per eV and atom, with root-mean-square velocities of 2.02 and 3.55 × 10⁵ m/s. With one relaxation time, the current's spin polarisation is 16%, in favour of the minority spin."]}, "run_times": {"this_property": ["r²SCAN single point with band energies, 35 runs (11 atoms, 600 k-points, spin-polarised): from 47 s (bands at 400 k-points) to 2.3 min (bands at 404 k-points) on 16 vCPUs (Intel Xeon), summing to 46 min.", "BoltzTraP2, band interpolation and Boltzmann transport, 4 runs (11 atoms): from 5 s (17 bands, 128 irreducible k-points) to 45 s (19 bands, 2,799 irreducible k-points) on 4 vCPUs (AMD EPYC), summing to 65 s.", "BoltzTraP2, band interpolation and Boltzmann transport (11 atoms, 19 bands, 7,676 irreducible k-points): 2.8 min on 32 vCPUs (Intel Xeon).", "Together these used 14 vCPU-hours."]}}